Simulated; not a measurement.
{"formula": "BaCu2SnSe3S", "space_group": "P1", "property": "Bader charges", "method": {"name": "r²SCAN+rVV10, with Bader's analysis of the density", "program": "our DFT code", "known_error": "In our tests on over 100 crystals, our DFT code's and VASP's mean charges of an element differed by 0.01 e in the median, and by about 0.3 e at most, in perchlorates, where our DFT code's match a calculation with all the electrons."}, "notes": ["A Bader charge is not an oxidation state: in a salt it's usually smaller, and in an alloy it also counts how the atoms share the space.", "Our own script averages the atoms' charges, and gives any maximum of the density on a bond between two like atoms of a non-metal or metalloid to those atoms.", "The values leave out spin–orbit coupling.", "The remaining notes are on the crystal's structure and ground state.", "r²SCAN+rVV10 puts Cu's and Ag's filled d levels too high, so such a compound's gap is typically 0.6 to 1.1 eV too narrow, and can close."], "caution": "The crystal's structure or ground state is in some doubt; see the notes after the results.", "values": {"mean_charges_e": {"Ba": 1.49, "Cu": 0.39, "Sn": 1.29, "Se": -0.86, "S": -0.99}, "mean_basin_volumes_Å3": {"Ba": 27.2, "Cu": 17.3, "Sn": 19.4, "Se": 32.4, "S": 27.0}}, "structure": {"cell": {"a": 6.521, "b": 6.429, "c": 6.501, "alpha": 60.07, "beta": 60.65, "gamma": 78.35}, "sites": [["Ba", "1a", 0, 0, 0], ["Cu", "1a", 0.3842, 0.7871, 0.3246], ["Cu", "1a", 0.6174, 0.2176, 0.5267], ["Sn", "1a", 0.4935, 0.4871, 1.0019], ["Se", "1a", 0.1437, 0.4969, 0.4133], ["Se", "1a", 0.4964, 0.8526, 0.582], ["Se", "1a", 0.8414, 0.4907, 0.0769], ["S", "1a", 0.4998, 0.1378, 0.9413]], "relaxed_in": "r²SCAN+rVV10", "starting_structure": "a calculated one from the Open Quantum Materials Database"}, "ground_state": {"method": "r²SCAN+rVV10", "program": "our DFT code", "energy_above_hull_meV_per_atom": 35, "magnetic_order": "none"}, "repeats": [{"of": "Bader's analysis", "report": ["The program critic2 divided VASP's r²SCAN+rVV10 density of our DFT code's structure among the atoms by Bader's method.", "Bader charges, in e, as each element's mean: Ba +1.48, Cu +0.38, Sn +1.28, Se −0.85 and S −0.97."]}], "notes_on_the_results": {"notes": ["The remaining notes are on the crystal's structure and ground state.", "The crystal's relaxation moved far from the starting structure."]}, "run_times": {"this_property": ["Our DFT code, r²SCAN+rVV10 single point with Bader charges (8 atoms, 6×6×6 k-mesh): 25 s on 16 vCPUs (AMD EPYC)."]}}